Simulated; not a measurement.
{"formula": "KCaP3O9", "space_group": "P-6c2", "property": "barrier to an ion's migration", "of": {"ion": "K", "charge": 1, "mechanism": "interstitial", "path": "the easiest"}, "method": {"name": "HSE06 in a supercell, on paths from nudged elastic bands in the learned potential PET-MAD", "program": "The DFT code, with UPET 0.3.1 and ASE 3.30 for the paths", "known_error": "In our tests on 21 barriers of charged defects in insulators, nearly all of them vacancies, HSE06 missed the measured one by 0.16 eV on average and was too low in 17, where r²SCAN missed by 0.13 eV."}, "notes": ["The barrier is the least energy, above the lowest form of one isolated interstitial, at which the hops that were found join into an endless path. The energy to make the interstitial, its binding to other defects, and zero-point motion are left out.", "The supercell has 84 atoms and repeats every 10.4 Å, with the crystal's lattice held. The interstitial is made by adding K⁺, against a uniform background charge, so no polaron goes with it. The lattice is r²SCAN's, and HSE06's own could give another barrier. The potential has no notion of charge, so its own energies may be those of another charge.", "The potential's own figures, the hops' lengths and the size corrections come from structures that the learned potential PET-MAD relaxed and DFT didn't. The potential was trained on r²SCAN, and has no notion of charge.", "Each energy has its own size correction, for the strain between the defect and its periodic copies, which the potential finds in a cell of 252 atoms.", "HSE06 samples the supercell's whole zone with one special k-point.", "Fixed settings of the search for hops, unless a run says otherwise: BFGS relaxes the defect's forms to 0.015 eV/Å or for 150 steps, whichever comes first. Each hop is first relaxed halfway along, in up to 5 of the roomiest ways past the atoms in between. Only hops that may bear on a barrier, and a few more, get a band, by one of those ways. Another way gets one only if its middle lies below that band's top, so a lower way can be missed. A band starts with 5 to 9 images between its ends, and has springs of 1 eV/Å² and the improved tangent. FIRE moves it to 0.3 eV/Å or for 25 steps, and then, with its top image climbing and looser limits for the others, to 0.04 eV/Å or for 80 steps. A band that passes a resting place is split there. A top image that hasn't settled is then moved on its own, by BFGS. A hop is given up if its ends relax to other places, if over 0.12 eV/Å is left on its top image, or if an atom jumps over 2.2 Å between images. In a larger cell BFGS relaxes each form and saddle to 0.01 eV/Å or for 110 steps, with a saddle kept from moving along its unstable mode, or along its band if none is found. It counts as lost there if its fastest atom's distance to one of its 4 nearest neighbours changes by over 0.3 Å. Any band still running 120 minutes into the search is stopped, and so is any relaxation at 180 minutes.", "Fixed settings of the denser bands in PET-MAD: up to 12 hops that still have no saddle, and may decide the easiest path or the barrier that was asked for, get such bands from two starts, and keep the lower. Those have 7 to 35 images between their ends, whatever number the run has set, and springs of 5 eV/Å². FIRE moves them whole for up to 250 steps, and only then do their top images climb, by BFGS. They are given up 220 minutes into the search, and in this potential the search's other two limits on time are 180 minutes longer than usual.", "Fixed settings of DFT's correction of a hop: it takes up to 10 quasi-Newton steps, which start from the potential's force constants and move no atom over 0.2 Å. They end once the next is predicted to change the energy by under 0.02 eV, or 0.06 after the last that is allowed, and that change is added. A saddle whose first forces reach 0.15 eV/Å (rms) is also tested by a step off it, if any step is left. HSE06 takes its own such steps after the semilocal functional's, from that one's geometry and force constants wherever it has settled the cell.", "The remaining notes are on the crystal's structure and ground state.", "The gap in r²SCAN is typically 20 to 30% too narrow, by our tests."], "caution": "Some of these results are doubtful; see the notes after them.", "structure": {"cell": {"a": 6.813, "c": 10.429}, "sites": [["K", "2a", 0, 0, 0], ["Ca", "2c", "1/3", "2/3", 0], ["P", "6k", 0.4352, 0.0641, 0.25], ["O", "6k", 0.4402, 0.3016, 0.25], ["O", "12l", 0.0541, 0.3845, 0.1275]], "relaxed_in": "r²SCAN", "starting_structure": "a measured one from the Crystallography Open Database"}, "values": {"barrier_eV": 1.11, "path_crosses_the_crystal": "in the ab plane", "hops_calculated_in_DFT": [{"between": "two like interstitial sites", "atoms_move_by_Å": [3.93, 3.93], "saddle_above_the_lowest_form_eV": 1.11}], "neighbours_of_the_ion_that_moves_farthest": {"at_the_limiting_saddle": "6 O at 2.48 to 2.86 Å and 3 P at 3.22 to 3.41 Å", "nearest_other_atom_there": "K at 3.12 Å", "nearest_O_there_had_they_not_moved": "1.91 to 3.18 Å", "nearest_O_when_it_is_on_its_lattice_site": "6 at 2.79 Å"}, "size_correction_in_the_barrier_eV": -0.05, "by_the_learned_potential_alone": {"barrier_eV": 1.14, "energies_along_the_limiting_hop_without_size_correction_eV": [0.0, 0.16, 0.59, 1.02, 1.18, 1.19, 1.19, 1.06, 0.61, 0.17, 0.0], "limiting_hop_bows_by_Å": 0.3}}, "ground_state": {"method": "r²SCAN", "program": "dft", "energy_above_hull_meV_per_atom": 1, "magnetic_order": "none"}, "notes_on_the_results": {"notes": ["As the potential relaxes it, without DFT, the interstitial is at (0.67, 0.33, 0.00), with 6 O at 2.67 Å, 5 more O at 3.24 Å and 6 P at 3.25 Å.", "For comparison, r²SCAN by the DFT code puts the limiting saddle 1.09 eV above the same form of the interstitial, with the same correction for the cell's size, where HSE06 has 1.11. r²SCAN's forces were already small for the interstitial and the saddle, which it left as the potential had relaxed them.", "On the interstitial as the potential had relaxed it, HSE06 found forces of 0.20 eV/Å (rms), and took 1 step, which moved atoms by up to 0.03 Å. On the saddle as the potential had relaxed it, HSE06 found forces of 0.20 eV/Å (rms), and took 1 step, which moved atoms by up to 0.06 Å.", "HSE06's barrier was sought only for the easiest path. In the semilocal functional, the easiest path takes 1.09 eV, and joining hops into one network in all three directions takes 1.44 eV, by a calculation that rests partly on structures which only the potential relaxed.", "In the supercell the potential has 1.19 eV for the saddle that limits its own easiest path, and on the same structures, with no atom moved, a second potential, PET-OMat, has 1.21 eV.", "The search follows a limited number of forms and hops, and can miss a lower path. Of 2 candidate hops, 1 was followed to a saddle."]}, "run_times": {"this_property": ["HSE06 single point, 6 runs: from 17 s (28 atoms, 18 k-points) to 48 s (85 atoms, 1 k-point, charged cell) on 16 vCPUs (AMD EPYC), summing to 3.6 min.", "r²SCAN single point, 3 runs: from 10 s (28 atoms, 18 k-points) to 15 s (85 atoms, 1 k-point, charged cell) on 4 vCPUs (AMD EPYC), summing to 39 s.", "The learned potential PET-MAD, relaxations and nudged elastic bands for an interstitial's hops, then single points of the smaller cell in PET-OMat (85 atoms, at least 1 path, minima and saddles relaxed again with 253 atoms): 8.5 min on 16 vCPUs (AMD EPYC).", "The learned potential PET-MAD, finite-difference Hessian to precondition DFT's steps, 2 runs (85 atoms): 66 to 67 s each on 4 vCPUs (Intel Xeon).", "Together these used 3.4 vCPU-hours."]}}